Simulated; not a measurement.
{"conductor": "TiSi2 (C49)", "space_group": "Cmcm (63)", "shape": "a free-standing (010) film with both faces ending in Si that, as cut, lies 1.99 Å above the next layer, of Ti", "atoms_in_the_bare_cut's_repeat": "Ti4Si10", "nominal_thickness_nm_at_r²SCAN's_lattice": 1.58, "series": ["The (010) films of TiSi2 (C49) with both faces ending in Si that, as cut, lies 1.99 Å above the next layer, of Ti", "Conductors' bare films of about 1.8 nm in thickness"], "about": "The ballistic conductance counts the channels that are open along the current, with the atoms at rest. It's the most that this perfect periodic structure could pass, with ideal contacts, and isn't a resistivity: a real line conducts far less once it's longer than a mean free path, and roughness can scatter its surface's states most.", "method": "Plane-wave PAW DFT in VASP, in r²SCAN, PBEsol and RPBE, at 450 eV, with the datasets Si and Ti_pv, about 15 Å of vacuum and no dipole correction. The structure is r²SCAN's, and in PBEsol and RPBE it's scaled evenly to that method's own bulk volume, without being relaxed again. The self-consistent run, which gives the work function, has a Gaussian smearing of 0.06 eV, and k-points that span 60 Å or more. In its fixed potential we took the bands and their slopes at 532 k-points in r²SCAN, on a mesh that is 2 times as fine near the Fermi level. Our own script then continued each level linearly across its cell of that mesh, found the chemical potential at 300 K, and averaged the number of open channels over the electrons' energies. The bulk's values are calculated likewise, along the same direction. The nominal thickness is that of a layer that holds the conductor's atoms at the bulk's mean volume for an atom. The excess energy is at 0 K, over as much of the bulk crystal as its atoms make, with the rest as diamond Si. That is a lower bound, as the conductor may form a richer compound before it can stand beside that element. 1 fΩ m² is 10⁻¹⁵ Ω m², and one quantum is 77.5 µS.", "structure_found_by": "It's a flat cut through the crystal. It keeps r²SCAN's bulk lattice along its plane, in the shortest repeat. PBEsol relaxed all its atoms, both as cut and from a shaken start with no symmetry. The shaken one ended no lower, to within 6 meV, so r²SCAN then relaxed the other. Longer repeats and other packings weren't searched, so it needn't be the lowest form, and a real film might reconstruct or break up. r²SCAN's relaxation has 0.1 eV of smearing, and k-points that span 40 Å or more. With those it also tried a start with parallel moments and one with mixed signs. No moment of 0.1 μB stayed that lowers the cell by 3 meV, so the final runs start with no spin.", "tests": "Our sums gave free electrons' exact conductance within 1% in one, two and three dimensions, but they can miscount at a node or a small gap, usually upwards, unless the mesh there is very fine. Several metals' bulk conductances are within about 1% of those that a second code, our DFT code, gave by another method, and CoSi's and CuAl2's within 3%. A finer mesh moved most tested bulks' by at most about 1%. In seven films, of Cu, Ru, Mo, NiAl, MoP, CoSi and NbAs, a cutoff of 600 eV, 5 Å more vacuum, denser k-points or a finer mesh for the bands moved r²SCAN's conductance by at most 1.1%, its excess energy by 0.4% and its work function by 0.03 eV (0.7%). ", "lab_check": "The conductance hasn't been checked against measurements. The work functions missed our check, on 24 clean faces of ten elements, in films of 1.5 nm or more, against Derry, Kern and Worth's recommended values (as arXiv:1902.07811 quotes them). On average r²SCAN's were 0.28 eV (5.9%) off, PBEsol's 0.20 eV (4.2%) and RPBE's 0.41 eV (8.7%), mostly too low, where our mark was 5%. Their changes between faces were 38 to 43% off, against a mark of 35%, though about 89% had the right sign.", "results": {"r²SCAN": {"ballistic_conductance_along": {"[100]": {"in_quanta_of_2e2_over_h_per_nm_of_width": 10.4, "per_area_of_the_cross_section_per_fOhm_m2": 0.512, "the_bulk's_per_fOhm_m2": 0.362, "over_the_bulk's": 1.41, "quanta_with_the_chemical_potential_shifted_by_eV": {"-0.2": 12.8, "-0.1": 11.6, "+0.1": 9.79, "+0.2": 9.64}, "conductivity_over_the_bulk's_if_all_states_had_one_lifetime": 1.5}, "[001]": {"in_quanta_of_2e2_over_h_per_nm_of_width": 10.7, "per_area_of_the_cross_section_per_fOhm_m2": 0.528, "the_bulk's_per_fOhm_m2": 0.375, "over_the_bulk's": 1.41, "quanta_with_the_chemical_potential_shifted_by_eV": {"-0.2": 12.9, "-0.1": 12.1, "+0.1": 9.97, "+0.2": 10.4}, "conductivity_over_the_bulk's_if_all_states_had_one_lifetime": 1.38}}, "density_of_states_at_the_chemical_potential_per_eV_and_atom_of_the_conductor": 0.358, "the_bulk's_density_of_states": 0.249, "work_function_eV": 5.26, "excess_energy_eV_per_atom": 0.216, "excess_energy_per_nominal_surface_J_m2": 1.92}, "PBEsol": {"lengths_scaled_by": 0.994, "ballistic_conductance_along": {"[100]": {"in_quanta_of_2e2_over_h_per_nm_of_width": 10.3, "per_area_of_the_cross_section_per_fOhm_m2": 0.51, "the_bulk's_per_fOhm_m2": 0.378, "over_the_bulk's": 1.35, "quanta_with_the_chemical_potential_shifted_by_eV": {"-0.2": 13.0, "-0.1": 11.8, "+0.1": 9.84, "+0.2": 9.78}, "conductivity_over_the_bulk's_if_all_states_had_one_lifetime": 1.38}, "[001]": {"in_quanta_of_2e2_over_h_per_nm_of_width": 10.8, "per_area_of_the_cross_section_per_fOhm_m2": 0.532, "the_bulk's_per_fOhm_m2": 0.383, "over_the_bulk's": 1.39, "quanta_with_the_chemical_potential_shifted_by_eV": {"-0.2": 13.1, "-0.1": 12.4, "+0.1": 9.98, "+0.2": 10.5}, "conductivity_over_the_bulk's_if_all_states_had_one_lifetime": 1.32}}, "density_of_states_at_the_chemical_potential_per_eV_and_atom_of_the_conductor": 0.402, "the_bulk's_density_of_states": 0.263, "work_function_eV": 5.21, "excess_energy_eV_per_atom": 0.191, "excess_energy_per_nominal_surface_J_m2": 1.72}, "RPBE": {"lengths_scaled_by": 1.0098, "ballistic_conductance_along": {"[100]": {"in_quanta_of_2e2_over_h_per_nm_of_width": 10.5, "per_area_of_the_cross_section_per_fOhm_m2": 0.509, "the_bulk's_per_fOhm_m2": 0.357, "over_the_bulk's": 1.43, "quanta_with_the_chemical_potential_shifted_by_eV": {"-0.2": 13.2, "-0.1": 11.9, "+0.1": 9.74, "+0.2": 9.69}, "conductivity_over_the_bulk's_if_all_states_had_one_lifetime": 1.51}, "[001]": {"in_quanta_of_2e2_over_h_per_nm_of_width": 10.8, "per_area_of_the_cross_section_per_fOhm_m2": 0.524, "the_bulk's_per_fOhm_m2": 0.366, "over_the_bulk's": 1.43, "quanta_with_the_chemical_potential_shifted_by_eV": {"-0.2": 12.9, "-0.1": 12.4, "+0.1": 9.84, "+0.2": 10.4}, "conductivity_over_the_bulk's_if_all_states_had_one_lifetime": 1.4}}, "density_of_states_at_the_chemical_potential_per_eV_and_atom_of_the_conductor": 0.405, "the_bulk's_density_of_states": 0.27, "work_function_eV": 5.07, "excess_energy_eV_per_atom": 0.179, "excess_energy_per_nominal_surface_J_m2": 1.56}}, "agreement_on_the_conductance_per_area": {"[100]": {"range_across_methods_as_percent_of_their_mean": 1, "it_is": "above the bulk's in every method"}, "[001]": {"range_across_methods_as_percent_of_their_mean": 1, "it_is": "above the bulk's in every method"}}, "inside_the_film": {"about": "In r²SCAN. The shares of the conductance along [100] weigh each state by its projections on the atoms' spheres, which favour d orbitals.", "layers": 11, "spacings_of_the_top_layers_in_the_bulk_and_here_A": [[1.986, 2.109], [0.607, 0.46], [1.576, 1.637]], "percent_of_the_conductance_by_layer_from_the_top": [["Si2", 13.4], ["Ti", 19.5], ["Si", 1.6], ["Si", 1.2], ["Ti", 13.0], ["Si2", 2.5], ["Ti", 13.0], ["Si", 1.2], ["Si", 1.6], ["Ti", 19.5], ["Si2", 13.4]]}, "structure_in_r²SCAN": {"repeat_A": [[3.5282, 0.0, 0.0], [0.0, 3.5662, 0.0]], "currents'_directions": {"[100]": [1.0, 0.0, 0.0], "[001]": [0.0, -1.0, 0.0]}, "atoms_A": [["Si", 3.528, -0.892, 7.376], ["Si", 1.764, -2.675, 7.447], ["Ti", 1.764, -0.892, 9.52], ["Si", 3.528, -2.675, 9.981], ["Si", 3.528, -0.892, 11.618], ["Ti", 1.764, -2.675, 12.267], ["Si", 1.764, -0.892, 14.244], ["Si", 3.528, -2.675, 14.256], ["Ti", 3.528, -0.892, 16.233], ["Si", 1.764, -2.675, 16.882], ["Si", 1.764, -0.892, 18.519], ["Ti", 3.528, -2.675, 18.98], ["Si", 3.528, -0.892, 21.053], ["Si", 1.764, -2.675, 21.124]]}, "run_times": ["r²SCAN relaxation of a bulk crystal, in VASP, 4 runs (2 to 6 atoms): 14 to 441 s each on 16 vCPUs (AMD EPYC, Intel Xeon).", "r²SCAN bands of a bulk crystal, in VASP (6 atoms): 3,177 s on 32 vCPUs (Intel Xeon).", "PBEsol relaxation of a bulk crystal, in VASP, 4 runs (2 to 6 atoms): 5 to 194 s each on 16 vCPUs (AMD EPYC, Intel Xeon).", "PBEsol bands of a bulk crystal, in VASP (6 atoms): 1,319 s on 32 vCPUs (Intel Xeon).", "RPBE relaxation of a bulk crystal, in VASP, 4 runs (2 to 6 atoms): 10 to 260 s each on 16 vCPUs (AMD EPYC, Intel Xeon).", "RPBE bands of a bulk crystal, in VASP (6 atoms): 2,417 s on 32 vCPUs (AMD EPYC).", "PBEsol relaxation of a film, in VASP, 2 runs (14 atoms): 166 to 598 s each on 16 vCPUs (AMD EPYC).", "r²SCAN relaxation of a film, in VASP (14 atoms): 799 s on 16 vCPUs (Intel Xeon).", "r²SCAN single point of a film, in VASP, 2 runs (14 atoms): 606 to 1,136 s each on 16 vCPUs (Intel Xeon).", "r²SCAN bands of a film, in VASP (14 atoms): 3,164 s on 16 vCPUs (AMD EPYC).", "r²SCAN single point of a bulk crystal, in VASP, 2 runs (2 to 6 atoms): 27 to 308 s each on 16 vCPUs (AMD EPYC).", "PBEsol bands of a film, in VASP (14 atoms): 1,658 s on 16 vCPUs (AMD EPYC).", "PBEsol single point of a bulk crystal, in VASP, 2 runs (2 to 6 atoms): 9 to 144 s each on 16 vCPUs (AMD EPYC, Intel Xeon).", "RPBE bands of a film, in VASP (14 atoms): 1,567 s on 16 vCPUs (Intel Xeon).", "RPBE single point of a bulk crystal, in VASP, 2 runs (2 to 6 atoms): 9 to 143 s each on 16 vCPUs (AMD EPYC, Intel Xeon)."]}